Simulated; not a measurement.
{"formula": "LaCeO2Te", "space_group": "I4mm", "property": "magnetic ordering temperature, exchange couplings and magnons", "method": {"name": "r²SCAN linear response, with a classical Monte Carlo", "program": "The DFT code and UppASD 6.0.2", "known_error": "Our tests had too few crystals with such spins to give its error."}, "notes": ["These values belong to the calculated collinear order, which may well not be the real one, and another order would have others.", "The spins are turned slightly, with all the electrons free to relax, and the energy is mapped on E = −Σ J e·e over pairs of unit vectors, so a positive J favours parallel spins.", "The response is on a k-mesh of 135 points, with 112 empty bands and a smearing of 0.05 eV.", "The Curie–Weiss temperature is much rougher than an ordering temperature, and can have the wrong sign where couplings compete.", "With the same couplings, quantum spins S would have mean-field and Curie–Weiss temperatures (S + 1)/S times as large as these classical ones.", "The remaining notes are on the crystal's structure and ground state.", "r²SCAN leaves the 4f electron of trivalent Ce at the Fermi level, which can make an insulator a metal. A partly filled 4f shell has several states in r²SCAN, and a calculation can end in one that is up to 0.1 eV per atom above the lowest.", "Beside the open 4f shell of trivalent Ce, Eu or Yb, the gap in r²SCAN usually opens at the 4f levels, and was 4 to 8 times too narrow in our tests on five oxides.", "r²SCAN can choose the wrong magnetic order, or give one to a crystal that really has none."], "caution": "Some of these results are doubtful; see the notes after them.", "values": {"curie_temperature_K": null}, "structure": {"cell": {"a": 4.105, "c": 13.071}, "sites": [["La", "2a", 0, 0, 0], ["Ce", "2a", 0, 0, 0.3177], ["O", "4b", 0, 0.5, 0.4069], ["Te", "2a", 0, 0, 0.6591]], "relaxed_in": "r²SCAN", "starting_structure": "a calculated one from the Open Quantum Materials Database"}, "ground_state": {"method": "r²SCAN", "program": "dft", "energy_above_hull_meV_per_atom": 1, "magnetic_order": "ferromagnetic", "kind_of_order_is_decided_in_this_method": false}, "notes_on_the_results": {"notes": ["Because of the f moments of Ce, none of the figures below is given as a value.", "In this calculation it is an insulator. Its spins are Ce 1.00 μB, with what they induce around them. Spin–orbit coupling is left out, and the functional describes the f moments of Ce badly, so what follows may be far from the truth.", "The chief couplings in meV, each with the first atom's number of such neighbours: Ce–Ce +0.70 (2 at 4.10 Å), +0.30 (2 at 4.10 Å), +0.09 (4 at 5.80 Å), +0.02 (4 at 7.15 Å), −0.02 (4 at 7.15 Å).", "All of one atom's couplings add up to: Ce +2.45 meV. The model fades them out between 7 and 14 Å, and each sum is of the faded ones, though the chief couplings are given whole. Pairs that the crystal's symmetry relates have different couplings in this order, which no Heisenberg model on a rigid lattice would give. The couplings are therefore averaged for all but the magnons, and then add up to: Ce +2.45 meV.", "In the model this order is stable against every small turn, so no spiral, canting or other order lies lower.", "In a classical Monte Carlo (UppASD) it orders at 6.0 K, against 9.5 K in mean field. The Curie–Weiss temperature is +9.5 K for these classical spins.", "Magnons, by UppASD's linear spin-wave theory without anisotropy: their band is 8.3 meV wide, and the stiffness D of ħω = Dq² is 13 meV Å², the geometric mean of three principal values that run from 3.8 to 33. That is an exchange stiffness A of 0.05 pJ/m.", "In our tests this response put near neighbours' couplings up to about 4 meV too far in favour of the order that it started from. With couplings as weak as these, that can decide whether the order is stable, and raise its temperature and its magnons' energies and speeds.", "The remaining notes are on the crystal's structure and ground state.", "The magnetic order is undecided, since an order that lay near or below parallel spins in rougher runs has no final run on this structure.", "A distortion to a lower symmetry strains the crystal by up to 0.3% and shifts atoms by up to 0.03 Å, which is averaged out in the structure that is given."]}, "run_times": {"this_property": ["r²SCAN single point (10 atoms, 80 k-points, spin-polarised, light settings): 3.8 min on 4 vCPUs (Intel Xeon).", "r²SCAN single point with exchange couplings (10 atoms, 135 k-points, spin-polarised): 9.2 min on 16 vCPUs (Intel Xeon).", "UppASD, classical Heisenberg Monte Carlo temperature scan with the model's ground state and spin waves (2 spins and 110 couplings per cell, supercells of some thousands of spins): 26 s on 16 vCPUs (AMD EPYC).", "Together these used 2.8 vCPU-hours."]}}